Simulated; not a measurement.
{"formula": "RaSc2F8", "space_group": "C2/m", "property": "band gap", "method": {"name": "HSE06, without phonons or spin–orbit coupling, but for the values that name the coupling", "program": "dft"}, "notes": ["The change that spin–orbit coupling makes to the gap is from HSE06 made self-consistent with it.", "Coordinates of k are in the reciprocal axes of the conventional cell.", "The remaining notes are on the crystal's structure and ground state.", "Nearly all the compounds of Ra from which the hull is built are copies of like elements' compounds, so a missing competing phase is likelier than usual."], "caution": "The crystal's structure or ground state is in some doubt; see the notes after the results.", "structure": {"cell": {"a": 6.631, "b": 10.263, "c": 4.142, "beta": 97.11}, "sites": [["Ra", "2a", 0, 0, 0], ["Sc", "4h", 0, 0.328, 0.5], ["F", "4g", 0, 0.2743, 0], ["F", "4i", 0.41, 0, 0.241], ["F", "8j", 0.1897, 0.145, 0.5513]], "relaxed_in": "r²SCAN", "starting_structure": "a guess, made by putting other elements into another crystal's structure, with its cell estimated from like compounds, by learned potentials and a fit to DFT's volumes"}, "values": {"band_gap_eV": 7.93, "gap_type": "direct", "valence_top_at": "zone-boundary point k = (0, 1, 0)", "conduction_bottom_at": "zone-boundary point k = (0, 1, 0)", "least_direct_gap_eV": 7.93, "band_gap_with_spin_orbit_eV": 7.93, "least_direct_gap_with_spin_orbit_eV": 7.93}, "ground_state": {"method": "r²SCAN", "program": "dft", "energy_above_hull_meV_per_atom": 11, "band_gap_eV": 6.1, "band_gap_with_spin_orbit_eV": 6.09, "magnetic_order": "none"}, "notes_on_the_results": {"notes": ["The conduction bands are as low at Γ, to within 0.01 eV.", "The remaining notes are on the crystal's structure and ground state.", "The crystal lies 11 meV per atom above another structure of this formula, one built by analogy with a form of BaSc₂F₈, in space group C2."], "on_the_method": {"known_error": "In our tests on 19 halides to which it gave over 6 eV, HSE06 was 2 eV narrower than the measured gap on average."}}, "run_times": {"this_property": ["HSE06 single point with band energies, 2 runs (11 atoms): 5 s (24 k-points, bands at 1 k-point) and 6 s (36 k-points, bands at 5 k-points) on 16 vCPUs (AMD EPYC).", "HSE06+SOC single point with band energies (11 atoms, 24 k-points, bands at 1 k-point): 1.8 min on 32 vCPUs (Intel Xeon).", "Together these used 61 vCPU-minutes."]}}